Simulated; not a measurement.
{"property": "binding energies and charge levels of a defect pair", "host": "monoclinic ZrO₂", "formula": "ZrO2", "space_group": "P2_1/c", "defect": "Si on a site of Zr next to Ta on a site of Zr", "symbol": "Si_Zr–Ta_Zr", "method": "The defects' values and the gaps are calculated by DFT, and not measured. The main ones are the hybrid HSE06's, with PBE0's and r²SCAN's beside them where those were obtained. The program is the DFT code, a plane-wave PAW code, at 420 eV, with one mean-value k-point in each supercell. In every functional the cell is held at r²SCAN's lattice, and the host's sites and the distances between them are r²SCAN's. At each charge r²SCAN relaxed many starts in the small cell (sites, bonds made or broken, spins and random moves), and the best of those in the main cell. HSE06 then relaxed the best few at the charges that might be stable, with further starts where a carrier might settle on one atom. PBE0, whose gap is wider, relaxed HSE06's lowest states again. Charged cells have Kumagai and Oba's correction (Phys. Rev. B 89, 195205), by our own code, with the static permittivity. Band edges are the perfect crystal's in the same functional, a hybrid's from a coarse mesh plus r²SCAN's change to a fine one, and they aren't shifted to the measured gap. As a check of the size, r²SCAN's lowest structures were relaxed again in the large cell. There is no spin–orbit coupling, dispersion term or vibrational energy. Each run's spin is collinear and fixed. Open shells with no net spin were tried only on dangling bonds in a covalent crystal, or where some moments had turned over by themselves. Holes on separate anions were mostly tried only with parallel spins, so their net spin is undecided.", "known_error": "Against 60 measured levels of pairs, most of them in Si and none a deep one in an oxide, this method's HSE06 missed by 0.09 eV on average and by at most 0.42, so close levels or spins may be in the wrong order, and 14 of the 60 came out metastable or at or beyond a band's edge. Against 18 measured binding energies HSE06 missed by 0.21 eV on average and by at most 0.74, nearly always binding too strongly. Other functionals' values weren't checked against measurements. Levels in wide-gap oxides and nitrides are probably less sure, since they move with the share of exact exchange. The large cell moved about 95% of r²SCAN's levels and bindings by 0.09 eV or less, though it tends to move a layered host's further. Searching 61 defects again, with three times the random moves, found a lower state in HSE06 for 5 of them, by 0.2 to 0.5 eV, and at 7 of 183 stable charges.", "definitions": "The two parts are nearest neighbours of their kinds of site, and an interstitial lies beside its partner or on an atom beside it. A binding energy is the separate parts' energy less the pair's, so it's positive where they attract. At a fixed charge the parts share it in the cheapest way that their counted states allow, which may leave a hole (h⁺) or an electron (e⁻) to the crystal. At a given Fermi level each has its own stable charge, and electrons come and go at that level. A neutral defect is the lowest of its neutral state and its charged ones with their carriers given to the crystal, at the band's edge or self-trapped. Each charge has the lowest sites, shape and spin that were found for it, so a level may join states on unlike sites. Levels are thermodynamic. Stable charges, structures and unlabelled values are HSE06's. A level at or just beyond an edge is of a localised state, and may lie inside the real gap, above all where HSE06's is too narrow. Another functional's values are for the same charges, from its own valence band, and may lie outside its own gap. They're left out where no such state was obtained in it, or its lowest isn't counted. A state isn't counted if a carrier has over 30% of its weight spread on the far half of the atoms, so shallow, hydrogen-like levels are missing, and such a donor or acceptor shows as charged across the gap. Nor is one in which the host breaks down at an extreme charge, by joining its anions with more holes than the parts bring or by further atoms leaving their sites, though most that have a milder charge's shape do count, as do most pairs with v_O at +2. Such states weren't searched in full. A state's energy is its cell's less the perfect cell's, with its electrons exchanged at the valence band's top and no reservoir for its atoms. Its nearest atoms are in Å from its middle. An atom's moment is the spin in its share of the cell, which can be a neighbour's dangling bond's. A small v is a vacancy.", "notes_with_values_in_HSE06_unless_they_name_another_method": ["Some of these results are doubtful; see the notes after them."], "band_gap_eV": {"HSE06": 5.21, "PBE0": 5.97, "r2SCAN": 4.16}, "binding_energies": {"at_fixed_charge": [{"reaction": "Si_Zr(+1) + Ta_Zr(+1) → Si_Zr–Ta_Zr(+2)", "binding_eV": {"HSE06": 0.12, "PBE0": 0.12, "r2SCAN": 0.19, "r2SCAN_in_the_large_cell": 0.17}}, {"reaction": "Si_Zr(0) + Ta_Zr(+1) → Si_Zr–Ta_Zr(+1)", "binding_eV": {"HSE06": 0.31, "PBE0": 0.33, "r2SCAN": 0.37, "r2SCAN_in_the_large_cell": 0.36}}, {"reaction": "Si_Zr(-1) + Ta_Zr(0) → Si_Zr–Ta_Zr(-1)", "binding_eV": {"HSE06": 0.24, "PBE0": 0.23, "r2SCAN": 0.2, "r2SCAN_in_the_large_cell": 0.21}}, {"reaction": "Si_Zr(-2) + Ta_Zr(0) → Si_Zr–Ta_Zr(-2)", "binding_eV": {"HSE06": 0.11, "PBE0": 0.11, "r2SCAN": 0.15, "r2SCAN_in_the_large_cell": 0.14}}], "by_fermi_level_in_HSE06": [{"fermi_level": "the host's own trapped hole's", "reaction": "Si_Zr(+1) + Ta_Zr(+1) → Si_Zr–Ta_Zr(+2)", "doubt": "Undecided, since in HSE06 it would move by +0.8 eV with the rearranged states that aren't counted.", "binding_eV": {"HSE06": 0.12}}, {"fermi_level": "mid-gap", "reaction": "Si_Zr(0) + Ta_Zr(+1) → Si_Zr–Ta_Zr(+1)", "binding_eV": {"HSE06": 0.31}}, {"fermi_level": "the conduction band's bottom", "reaction": "Si_Zr(-2) + Ta_Zr(0) → Si_Zr–Ta_Zr(-2)", "binding_eV": {"HSE06": 0.11}}], "between_neutral_defects_in_HSE06": {"binding_eV": {"HSE06": 0.15}, "with_their_carriers_in_the_crystal": []}}, "stable_charges_in_HSE06": [2, 1, -1, -2], "charge_transition_levels": [{"transition": "(+2/+1)", "above_valence_band_eV": {"HSE06": 0.57, "PBE0": 0.94, "r2SCAN": -0.04, "r2SCAN_in_the_large_cell": -0.05}, "below_conduction_band_in_HSE06_eV": 4.64}, {"transition": "(+1/-1)", "above_valence_band_eV": {"HSE06": 4.69, "PBE0": 5.09, "r2SCAN": 3.99, "r2SCAN_in_the_large_cell": 4.0}, "below_conduction_band_in_HSE06_eV": 0.52}, {"transition": "(-1/-2)", "above_valence_band_eV": {"HSE06": 4.95, "PBE0": 5.35, "r2SCAN": 4.25, "r2SCAN_in_the_large_cell": 4.26}, "below_conduction_band_in_HSE06_eV": 0.25}], "levels_of_metastable_charges_between": [{"transition": "(+1/0)", "above_valence_band_eV": {"HSE06": 4.73, "PBE0": 5.12, "r2SCAN": 3.99, "r2SCAN_in_the_large_cell": 4.0}, "below_conduction_band_in_HSE06_eV": 0.48}, {"transition": "(0/-1)", "above_valence_band_eV": {"HSE06": 4.65, "PBE0": 5.06, "r2SCAN": 4.0, "r2SCAN_in_the_large_cell": 3.99}, "below_conduction_band_in_HSE06_eV": 0.55}], "parts_alone": {"Si_Zr": {"stable_charges_in_HSE06": [1, 0, -1, -2], "charge_transition_levels": [{"transition": "(+1/0)", "above_valence_band_eV": {"HSE06": 0.76, "PBE0": 1.15, "r2SCAN": 0.15, "r2SCAN_in_the_large_cell": 0.14}, "below_conduction_band_in_HSE06_eV": 4.45}, {"transition": "(0/-1)", "above_valence_band_eV": {"HSE06": 4.74, "PBE0": 5.12, "r2SCAN": 3.94, "r2SCAN_in_the_large_cell": 3.98}, "below_conduction_band_in_HSE06_eV": 0.47}, {"transition": "(-1/-2)", "above_valence_band_eV": {"HSE06": 4.83, "PBE0": 5.23, "r2SCAN": 4.2, "r2SCAN_in_the_large_cell": 4.2}, "below_conduction_band_in_HSE06_eV": 0.38}]}, "Ta_Zr": {"stable_charges_in_HSE06": [1, 0], "charge_transition_levels": [{"transition": "(+1/0)", "above_valence_band_eV": {"HSE06": 4.57, "PBE0": 4.96, "r2SCAN": 3.87, "r2SCAN_in_the_large_cell": 3.87}, "below_conduction_band_in_HSE06_eV": 0.64}]}}, "states": [{"method": "HSE06", "charge": 2, "stable_for_fermi_levels_eV": [0.0, 0.57], "net_spin_μB": 1, "structure": "One Si lies 0.58 Å from a 7-fold site of Zr, with 4 O at 1.63 to 1.68 Å. One Ta lies on a 7-fold site of Zr, with 7 O at 1.92 to 2.22 Å. Those two atoms are 3.89 Å apart. Of the host's other atoms, these have drawn apart: Zr–O from 2.27 to 3.16 Å. Its largest moments, in μB, are 0.62 on O and 0.32 on O.", "energy_eV": {"HSE06": -2194.627}, "of_which_Kumagai_Oba_correction_eV": 0.004, "nearest_atoms": ["Si -1.43 -1.30 -0.17", "Ta 1.43 1.30 0.17", "O -2.62 -2.40 -0.40", "O -2.00 0.04 0.59", "O -0.31 -2.02 0.83", "O -1.45 -0.78 -1.77", "O 2.57 2.71 -0.49", "O 0.96 -0.01 -1.17", "O 3.07 0.22 0.50", "O -0.11 2.34 1.13", "O 2.14 1.92 2.07", "O 0.50 -0.10 1.57", "O 0.27 2.36 -1.39", "O 0.41 -3.05 -1.51", "Zr -3.35 -1.82 -2.41"], "next_state_found": {"method": "HSE06", "higher_by_eV": {"HSE06": 0.16}, "net_spin_μB": 1, "structure": "One Si lies 0.41 Å from a 7-fold site of Zr, with 5 O at 1.68 to 1.86 Å. One Ta lies on a 7-fold site of Zr, with 7 O at 1.93 to 2.28 Å. Those two atoms are 4.19 Å apart. Its largest moments, in μB, are 0.53 on O and 0.43 on O."}}, {"method": "HSE06", "charge": 1, "stable_for_fermi_levels_eV": [0.57, 4.69], "net_spin_μB": 0, "structure": "One Si lies 0.55 Å from a 7-fold site of Zr, with 4 O at 1.64 to 1.71 Å. One Ta lies on a 7-fold site of Zr, with 7 O at 1.94 to 2.24 Å. Those two atoms are 3.88 Å apart.", "energy_eV": {"HSE06": -2194.062}, "of_which_Kumagai_Oba_correction_eV": -0.069, "nearest_atoms": ["Si -1.39 -1.34 -0.18", "Ta 1.39 1.34 0.18", "O -2.64 -2.36 -0.48", "O -1.98 0.02 0.56", "O -0.34 -2.23 0.78", "O -1.42 -0.75 -1.78", "O 0.98 0.06 -1.22", "O 2.55 2.78 -0.55", "O 3.07 0.29 0.47", "O 0.52 0.11 1.56", "O -0.11 2.48 1.10", "O 2.23 2.12 2.00", "O 0.25 2.42 -1.42", "O 0.42 -2.95 -1.60"], "next_state_found": {"method": "HSE06", "higher_by_eV": {"HSE06": 0.25}, "net_spin_μB": 0, "structure": "One Si lies 0.53 Å from a 7-fold site of Zr, with 4 O at 1.64 to 1.71 Å. One Ta lies on a 7-fold site of Zr, with 7 O at 1.94 to 2.27 Å. Those two atoms are 3.44 Å apart."}}, {"method": "HSE06", "charge": 0, "stable_for_fermi_levels_eV": null, "net_spin_μB": 1, "structure": "One Si lies 0.64 Å from a 7-fold site of Zr, with 3 O at 1.66 to 1.69 Å. One Ta lies on a 7-fold site of Zr, with 7 O at 1.95 to 2.27 Å. Those two atoms are 3.74 Å apart. Its largest moments, in μB, are 0.60 on Si.", "energy_eV": {"HSE06": -2189.332}, "of_which_Kumagai_Oba_correction_eV": 0}, {"method": "HSE06", "charge": -1, "stable_for_fermi_levels_eV": [4.69, 4.95], "net_spin_μB": 0, "structure": "One Si lies 0.53 Å from a 7-fold site of Zr, with 3 O at 1.75 to 1.81 Å. One Ta lies on a 7-fold site of Zr, with 7 O at 1.97 to 2.24 Å. Those two atoms are 3.82 Å apart.", "energy_eV": {"HSE06": -2184.678}, "of_which_Kumagai_Oba_correction_eV": 0.206, "nearest_atoms": ["Si -1.58 -0.28 1.04", "Ta 1.58 0.28 -1.04", "O -2.33 -1.62 1.89", "O -2.96 0.80 0.89", "O -1.92 -0.89 -0.63", "O 0.26 1.49 -0.22", "O 2.79 1.69 -1.80", "O 3.32 -0.75 -0.82", "O 0.77 -1.31 -0.05", "O 2.37 0.92 0.76", "O 0.97 -1.11 -2.50", "O 0.50 1.31 -2.70", "O -0.27 1.52 2.77", "O 0.19 -1.36 3.00", "Zr -3.61 0.29 -1.07"], "next_state_found": {"method": "HSE06", "higher_by_eV": {"HSE06": 0.02}, "net_spin_μB": 0, "structure": "One Si lies 0.52 Å from a 7-fold site of Zr, with 3 O at 1.76 to 1.81 Å. One Ta lies on a 7-fold site of Zr, with 7 O at 1.97 to 2.15 Å. Those two atoms are 4.18 Å apart."}}, {"method": "HSE06", "charge": -2, "stable_for_fermi_levels_eV": [4.95, 5.21], "net_spin_μB": 1, "structure": "One Si lies 0.53 Å from a 7-fold site of Zr, with 3 O at 1.76 to 1.80 Å. One Ta lies on a 7-fold site of Zr, with 7 O at 2.00 to 2.29 Å. Those two atoms are 3.79 Å apart. Its largest moments, in μB, are 0.59 on Ta.", "energy_eV": {"HSE06": -2179.725}, "of_which_Kumagai_Oba_correction_eV": 0.558, "nearest_atoms": ["Si -1.56 -0.28 1.04", "Ta 1.56 0.28 -1.04", "O -2.32 -1.61 1.88", "O -2.95 0.81 0.88", "O -1.92 -0.90 -0.62", "O 0.27 1.55 -0.21", "O 2.80 1.74 -1.82", "O 0.79 -1.38 -0.04", "O 3.33 -0.80 -0.81", "O 2.40 0.94 0.78", "O 1.06 -1.18 -2.58", "O 0.47 1.35 -2.74", "O -0.24 1.53 2.76", "O 0.22 -1.36 2.99", "Zr -3.58 0.30 -1.08"], "next_state_found": {"method": "HSE06", "higher_by_eV": {"HSE06": 0.04}, "net_spin_μB": 1, "structure": "One Si lies 0.51 Å from a 7-fold site of Zr, with 3 O at 1.75 to 1.82 Å. One Ta lies on a 7-fold site of Zr, with 7 O at 2.05 to 2.24 Å. Those two atoms are 3.93 Å apart. Its largest moments, in μB, are 0.58 on Ta."}}, {"method": "HSE06", "charge": -3, "stable_for_fermi_levels_eV": null, "net_spin_μB": 0, "structure": "One Si lies 0.55 Å from a 7-fold site of Zr, with 3 O at 1.75 to 1.78 Å. One Ta lies on a 7-fold site of Zr, with 7 O at 2.00 to 2.29 Å. Those two atoms are 3.74 Å apart.", "energy_eV": {"HSE06": -2174.335}, "of_which_Kumagai_Oba_correction_eV": 1.042}, {"method": "HSE06", "charge": -4, "stable_for_fermi_levels_eV": null, "net_spin_μB": 1, "structure": "One Ta lies 0.40 Å from a 7-fold site of Zr, with 6 O at 1.96 to 2.57 Å. One Si lies 0.64 Å from a 7-fold site of Zr, with 3 O at 1.75 to 1.82 Å. Those two atoms are 3.01 Å apart. Its largest moments, in μB, are 0.83 on Ta.", "energy_eV": {"HSE06": -2168.33}, "of_which_Kumagai_Oba_correction_eV": 1.584}, {"method": "HSE06", "charge": -5, "stable_for_fermi_levels_eV": null, "net_spin_μB": 0, "structure": "One Si lies 0.60 Å from a 7-fold site of Zr, with 3 O at 1.73 to 1.84 Å. One Ta lies 0.32 Å from a 7-fold site of Zr, with 7 O at 2.06 to 2.34 Å and 1 Zr at 2.85 Å. Those two atoms are 3.87 Å apart.", "energy_eV": {"HSE06": -2163.091}, "of_which_Kumagai_Oba_correction_eV": 2.197}], "search": {"charges_tried": [-5, -4, -3, -2, -1, 0, 1, 2, 3, 4], "r2SCAN_relaxations_in_the_small_cell": 597, "r2SCAN_relaxations_in_the_main_cell": 86, "HSE06_relaxations": 44}, "host_crystal": {"lattice": "relaxed in r²SCAN", "primitive_cell_Å": ["5.1540 0.0000 -0.0098", "0.0000 5.2256 0.0000", "-0.8618 0.0000 5.2606"], "atoms_Å": ["Zr 0.9036 0.2201 1.5249", "Zr 3.3885 5.0055 3.7259", "Zr 3.8195 2.8328 1.0956", "Zr 0.4727 2.3927 4.1552", "O -0.1904 3.8812 2.7459", "O 4.4826 1.3444 2.5049", "O 4.0516 1.2684 5.1352", "O 0.2405 3.9572 0.1156", "O 1.6574 0.8734 3.4432", "O 2.6348 4.3522 1.8076", "O 2.2039 3.4861 4.4379", "O 2.0883 1.7394 0.8129"], "static_permittivity_in_r2SCAN_xx_yy_zz": [22.5, 21.0, 16.8], "supercells": {"small": {"atoms": 72, "nearest_image_Å": 9.6}, "main": {"atoms": 144, "nearest_image_Å": 12.5, "matrix": [[-1, -2, -1], [1, -2, 1], [-2, 1, 1]], "k_point": [0.23, -0.23, 0.208]}, "large": {"atoms": 288, "nearest_image_Å": 16}}}, "notes_on_the_results": {"notes_with_values_in_HSE06_unless_they_name_another_method": ["Si_Zr–Ta_Zr(-2) has more electrons than such parts usually hold, near the conduction band, so some may be the host's own.", "Si_Zr–Ta_Zr(+3) has a state in which atoms of the host have joined or left their sites to take the further holes, which isn't counted. It would lie under the less positive charges for a Fermi level below 1.03 eV.", "Si_Zr–Ta_Zr(+4) has a state in which atoms of the host have joined or left their sites to take the further holes, which isn't counted. It would lie under the less positive charges for a Fermi level below 0.80 eV.", "Si_Zr(-2) has more electrons than such parts usually hold, near the conduction band, so some may be the host's own.", "Ta_Zr(+3) has a state in which atoms of the host have joined or left their sites to take the further holes, which isn't counted. It would lie under the less positive charges for a Fermi level below 0.52 eV.", "In HSE06 the host traps a hole by itself, 0.17 eV from the band's edge, so a further one that a defect holds no more than 0.05 eV deeper isn't counted."]}, "run_times": ["search of many r²SCAN relaxations, four at a time, in the small cell, 13 runs (72 atoms): 732 to 1,472 s each on 16 vCPUs (AMD EPYC).", "r²SCAN relaxation, in the main cell, 88 runs: 39 to 476 s each on 8 vCPUs (AMD EPYC, Intel Xeon).", "HSE06 band edges, in the primitive cell (12 atoms): 15 s on 32 vCPUs (AMD EPYC).", "r²SCAN band edges, in the primitive cell, 2 runs (12 atoms): 4 to 33 s each on 32 vCPUs (AMD EPYC).", "HSE06 relaxation, in the main cell, 45 runs: 6 to 27 s each on one H100.", "r²SCAN relaxation, in the large cell, 7 runs: 4 to 10 s each on one H100.", "PBE0 relaxation, in the main cell, 7 runs: 6 to 11 s each on one H100.", "PBE0 band edges, in the primitive cell (12 atoms): 13 s on 32 vCPUs (AMD EPYC)."]}